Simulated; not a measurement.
{"step": "N2H4* → NH2NH* + H*", "face": "Cu(111)", "about": "Part of a network of reactions for the thermal atomic layer deposition of Cu on itself. The slab was cut from the crystal at rev-vdW-DF2's lattice (a = 3.608 Å), and is 6.2 Å thick, with its lowest 50% of atoms held. In rev-vdW-DF2's tests of this slab with Cl, CO and an adatom, a finer k-mesh than the energies' moved an energy of adsorption by up to 0.02 eV (1.4%), a wider cell (where the site was the same) by 0.03 eV (2.2%), and more held layers by 0.04 eV (3.0%), where the percentages are of those energies' mean size.", "method": "Plane-wave PAW DFT in our DFT code. rev-vdW-DF2 made the structures and vibrations, from starts that learned potentials proposed, and r²SCAN+rVV10, optB88-vdW and RPBE are single points on those structures. optB88-vdW is close kin to rev-vdW-DF2, so their agreement shows little, and RPBE has no dispersion, so it binds large fragments too weakly. A star marks what is adsorbed. Each fragment is alone in its cell on a clean face, where a film that grows is crowded and rough. Energies are electronic, with no zero-point energy unless they say so. The slab is Cu64, with its lowest 32 atoms held, in a cell of 0.90 nm² by 22.5 Å, with a dipole correction. Its k-mesh is 2×2 shifted for structures and 4×4 shifted for energies, which are extrapolated from a Gaussian smearing of 0.2 eV. Each energy had a search for lower electronic states. rev-vdW-DF2's also tested for a magnet, and the other methods have spin only where it found one. Wavenumbers are with the slab held still, so by the reduced mass the stretch of a bond to one of its atoms is too low, by up to about half where that atom is much the lighter. Reactants and products are each at their lowest found, and apart, from runs that aren't among those timed here. Free molecules and solids were relaxed in rev-vdW-DF2 too, in cells and meshes of their own, and each method has one cutoff for them and the slab. Atoms count as bonded within 1.22 times the sum of their covalent radii plus 0.1 Å, and hollows of different stacking aren't told apart.", "search": "The learned potential PET-MAD began 18 scans and 40 guesses with the bonds half made, and refined the lowest, which it also tried at 24 other places. Another learned potential climbed from 32 copies of the lowest tops. DFT tried 4 of the lowest paths, and a lower one may exist. Moves between sites and conformers are taken to be faster than the step. One calculator jumped between all these structures, which is the likely cause of any warning on its trajectory's energy.", "known_errors": ["Against 15 barriers of small molecules on Ru, Rh, Ir and NiAl, derived from measurements (three are those of functionals that match molecular beams, one of them RPBE), the mean absolute error was 0.41 eV (46% of the mean size) in rev-vdW-DF2, 0.50 (55%) in r²SCAN+rVV10, 0.35 (39%) in optB88-vdW and 0.16 (18%) in RPBE. On average rev-vdW-DF2 put the 7 from the gas 0.56 eV (77%) too low, the 5 splittings on the surface 0.29 eV (31%) too low and the 3 recombinations 0.28 eV (22%) too high. In rev-vdW-DF2, 29 differences between them of over 0.2 eV (0.87 on average) were 58% off, and 86% had the right sign. So rev-vdW-DF2 missed our pass mark (0.2 eV and 25%, with differences under 50% off and 85% right in sign). RPBE met it. Trends between faces are barely tested. No measured case had a halogen, a precursor or a large ligand, or was on Mo or a silicide.", "A random 162 steps were searched again on PET-MAD alone, about three times as hard and from another seed. In rev-vdW-DF2 its top was over 0.1 eV lower (about 14% of a typical barrier) in 24, and that much higher in 11. Only 10 of the lower ones were converged saddles that lead to the products, and those were at most 0.5 eV lower.", "As a test of the program alone, VASP made r²SCAN+rVV10 single points on the same structures for 1099 steps of smaller fragments without spin. Its barriers differed from our DFT code's by a mean 0.004 eV (0.6% of their mean size), and by at most 0.03."], "outcome": "The top is a saddle that was converged on DFT's forces, with a negative curvature along its mode. DFT relaxations from its two sides gave the structures before and after it. Those could stop at 0.05 eV/Å, so either may be a shelf and no true minimum.", "top_above_the_reactants_eV": {"rev-vdW-DF2": 1.27, "r²SCAN+rVV10": 1.21, "optB88-vdW": 1.34, "RPBE": 1.52, "range": "0.31 eV, 23% of their mean size (0.13 eV without RPBE)"}, "top_above_the_free_molecule_eV": {"rev-vdW-DF2": 0.47, "r²SCAN+rVV10": 0.23, "optB88-vdW": 0.51, "RPBE": 1.32, "range": "1.09 eV, 172% of their mean size (0.28 eV without RPBE)", "signs": "agree"}, "reaction_energy_eV": {"rev-vdW-DF2": 0.06, "r²SCAN+rVV10": -0.19, "optB88-vdW": 0.12, "RPBE": 0.42, "range": "0.61 eV, 309% of their mean size (0.31 eV without RPBE)", "signs": "differ"}, "rates": {"about": "By transition-state theory, at kT/h over the highest in free energy of the top and the two sides, with no tunnelling, diffusion or count of equivalent paths. Where two fragments meet, a constant is per site, and is to be multiplied by both coverages. The adsorbate's atoms vibrate harmonically on a rigid slab, with imaginary modes and those under 50 cm⁻¹ raised to that, which understates the entropy of what is loosely bound.", "°C": [200, 300, 400], "forward": {"rev-vdW-DF2_zero_point_change_to_the_top_eV": -0.23, "rev-vdW-DF2_prefactor_over_the_top_at_300_°C_per_s": "6.1e+11", "log10_rate_constant_per_s": {"rev-vdW-DF2": [0.7, 2.7, 4.1], "r²SCAN+rVV10": [1.3, 3.2, 4.5], "optB88-vdW": [0.0, 2.1, 3.6], "RPBE": [-2.0, 0.4, 2.2], "range": [3.3, 2.8, 2.3], "range_without_RPBE": [1.3, 1.1, 0.9]}}, "backward": {"rev-vdW-DF2_zero_point_change_to_the_top_eV": -0.09, "rev-vdW-DF2_prefactor_over_the_top_at_300_°C_per_s": "3.6e+13", "log10_rate_constant_per_s": {"rev-vdW-DF2": [1.6, 3.8, 5.3], "r²SCAN+rVV10": [-0.5, 2.0, 3.8], "optB88-vdW": [1.5, 3.7, 5.2], "RPBE": [2.6, 4.6, 6.0], "range": [3.1, 2.6, 2.2], "range_without_RPBE": [2.1, 1.8, 1.5]}}, "from_the_gas": {"about": "Of an ideal gas that is trapped at every collision, and then either leaves or takes this step, on 15 sites a nm².", "collisions_per_site_and_s_at_10_Pa": [14000.0, 13000.0, 12000.0], "log10_chance_per_collision": {"rev-vdW-DF2": [-7.3, -6.6, -6.0], "r²SCAN+rVV10": [-4.7, -4.5, -4.2], "optB88-vdW": [-7.7, -6.9, -6.4], "RPBE": [-16.4, -14.1, -12.5], "range": [11.7, 9.6, 8.3], "range_without_RPBE": [3.0, 2.4, 2.2]}}}, "in_rev-vdW-DF2": {"apart": {"N2H4*": "N to 1 Cu", "H*": "H to 3 Cu", "NH2NH*": "N to 2 Cu; N to 1 Cu"}, "along_the_path": {"before": {"eV_against_the_top_on_the_structures_mesh": -1.24, "parting_N1–H2_Å": 1.03, "bonded": "N to 1 Cu (×2)"}, "top": {"eV_against_the_top_on_the_structures_mesh": 0.0, "parting_N1–H2_Å": 1.67, "bonded": "N to 1 Cu (×2); H to 2 Cu"}, "after": {"eV_against_the_top_on_the_structures_mesh": -1.11, "parting_N1–H2_Å": 2.91, "bonded": "N to 2 Cu; H to 3 Cu; N to 1 Cu"}}, "at_the_top": {"bonds_to_the_slab_Å": {"N1–Cu(s)": [2.02], "H2–Cu(s)": [1.76, 1.77], "N4–Cu(s)": [2.1]}, "own_bonds_Å": {"N1–H3": 1.03, "N1–N4": 1.43, "N4–H5": 1.03, "N4–H6": 1.03}, "bader_charge_e": -0.31, "bader_charges_e": {"N1": -0.64, "H2": -0.06, "H3": 0.35, "N4": -0.69, "H5": 0.36, "H6": 0.37}, "work_function_eV": {"clean": 5.02, "with_it": 4.03}, "d_band_centre_of_the_bonded_atoms_when_clean_eV": -2.44, "largest_move_of_a_slab_atom_Å": 0.14, "wavenumbers_cm-1": "867i 114 153 202 271 329 471 527 775 874 1002 1058 1177 1316 1565 3277 3342 3359", "structure_Å": "N1 0.00 0.00 2.03; H2 1.30 -0.36 1.04; H3 0.61 0.14 2.84; N4 -0.71 -1.24 2.10; H5 -0.19 -1.98 2.58; H6 -1.61 -1.10 2.58; Cu(s) 0.15 0.59 0.11; Cu(s) 1.52 -1.73 -0.05; Cu(s) -1.12 -1.74 0.09"}}, "notes": ["No barrier was sought between the gas and its adsorbed state."], "run_times": ["a search for a fragment's poses with the learned potential PET-MAD (70 atoms): 103 s on 16 vCPUs (Intel Xeon).", "a search for a step's saddles with the learned potential PET-MAD (70 atoms): 806 s on 16 vCPUs (AMD EPYC).", "rev-vdW-DF2 search for a saddle and its ends in our DFT code, with the learned potential PET-MAD choosing the steps, 2 runs (70 atoms): 750 to 793 s each on 16 vCPUs (Intel Xeon).", "rev-vdW-DF2 relaxation of a slab in our DFT code (64 atoms): 33 s on 16 vCPUs (AMD EPYC).", "rev-vdW-DF2 single point on a slab in our DFT code, with a search for lower electronic states, 3 runs (64 to 70 atoms): 61 to 466 s each on 16 vCPUs (AMD EPYC, Intel Xeon).", "r²SCAN+rVV10 single point on a slab in our DFT code, with a search for lower electronic states, 2 runs (64 to 70 atoms): 156 to 198 s each on 16 vCPUs (AMD EPYC).", "optB88-vdW single point on a slab in our DFT code, with a search for lower electronic states, 2 runs (64 to 70 atoms): 51 to 129 s each on 16 vCPUs (AMD EPYC, Intel Xeon).", "RPBE single point on a slab in our DFT code, with a search for lower electronic states, 2 runs (64 to 70 atoms): 42 to 138 s each on 16 vCPUs (AMD EPYC, Intel Xeon).", "searches for saddles and their ends with a learned potential, and not DFT (70 atoms): 8 s on one shared H100.", "rev-vdW-DF2 force constants of an adsorbate by finite differences in our DFT code (70 atoms): 554 s on 16 vCPUs (Intel Xeon)."]}